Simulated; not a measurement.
{"property": "core-level binding energies and their shifts (XPS)", "surface": "Si(100)-(2×1), with one F on each dimer atom", "species": "pyridine (pyridine), after a reaction on the surface. Its N is bonded to 1 Si of the surface; 1 of its C is bonded to 1 Si of the surface. It has gone into one of the slab's bonds. Within the slab 1 Si–Si bond opened.", "structure_from": "r²SCAN+rVV10 in our DFT code relaxed it, after a search with a learned potential. That search was for the whole adsorbate and met this product on the way, so other products may lie lower, and the barrier to it wasn't calculated. In that functional it lies at -0.70 eV from the clean slab and the free adsorbate.", "series": ["Core levels of the products of the adsorption of pyridine on Si(100), changing how the surface is ended"], "slab": "The slab was cut from the bulk crystal, with 7 atomic layers and an H-capped back. The lowest 2 layers and their H are held. Here its cell has 56 Si, 21 H, 8 F, 5 C and N in all, on 1.18 nm², which makes 0.85 of the added species per nm².", "definition": "A binding energy is the energy that takes one electron out of that atom's core shell, with the other electrons relaxed and the nuclei held, as in the main line of an X-ray photoelectron spectrum (XPS). It counts from the clean face's vacuum level, with the substrate's own lines held where they are on the clean face, as spectra are aligned in practice. A measured spectrum counts from the sample's Fermi level, and so lies several eV lower, so it's the distances between the lines here, the substrate's included, that compare with one. A shift is this line less the other, so that a positive one is a higher binding energy. Its initial-state part is the change in the depth of the shell's Kohn–Sham level without a hole, and its final-state part is the rest, which is negative where the hole is better screened. Satellites, multiplets and vibrations are left out.", "method": "Plane-wave PAW DFT in VASP 6.6.1, in r²SCAN, HSE06 and PBEsol, all on that one structure, with a cutoff of 450 eV, real-space projectors, Gaussian smearing of 0.05 eV, a shifted 2×2 mesh, and the Coulomb kernel cut off across the vacuum. The PAW files are Si_GW, H, F, C and N_GW. Each energy is the difference of two self-consistent total energies, with and without the hole (ΔSCF). The hole is spherical and has no spin, and the rest of the core is frozen. The runs have no spin. The electron leaves the slab. Our own classical correction turns the thin slab, with a hole in every cell, into a thick solid with one hole. It treats the hole as a charge in a layered dielectric (after Komsa and Pasquarello, Phys. Rev. Lett. 110, 095505, 2013), whose permittivity is the slab's own answer to a field in r²SCAN. With a hole the bands' fillings are held, with few or no empty bands, so VASP's warnings of too few bands and of their order are expected. The energy is minimised until a step gains under 3 meV, or for at most 16 steps (twice, if those still gain over 30), in PBEsol from the ground state's orbitals, and then in each other functional from the last one's. That aims at the state which grows out of the ground state, though where the hole pulls an empty level down, electrons can drift into it. HSE06 took one point of that mesh, plus r²SCAN's change from there to the whole mesh. Charges are Bader's, from critic2, and count the hole's own. They're only a rough guide to a shift, since a hole makes its atom's basin swell, and the border between two atoms of one element moves easily. So a species' gain of Bader electrons overstates what the hole draws from the slab, most of all where its atom is bonded to the surface. A bond here is a distance within about 0.4 Å of the sum of two covalent radii.", "scale": "The calculation gives only differences, so each functional is made to match one measured line of each element, which no shift depends on: N 1s at 405.52 eV in NH3 gas (as given by Jana and Herbert, 2023); C 1s at 290.84 eV in CH4 gas (as given by Wang and Chong, 2025); Si 2p3/2 at 107.1 eV in SiH4 gas (our estimate from the 107.3 eV that Ozaki et al., 2016 give for Si 2p, which we take for the doublet's centre).", "known_errors": "Our lab check was on bare and ended faces of Si, Ge, diamond and SiC, small organic molecules on Si and Ge, and bare III–V faces. r²SCAN missed 31 measured shifts between two lines of one element in one sample by 0.12 eV on average, or 25% of their mean size (HSE06 by 0.12 eV and PBEsol by 0.14 eV), and by 0.6 at most, and had the right sign in 24 of the 25 of 0.2 eV or more. It missed 6 distances between lines of unlike elements by 0.17 eV on average, or 0.06% (HSE06 by 0.16 eV and PBEsol by 0.24 eV), and by 0.3 at most. In a change of those from one species or surface to another it missed by 0.23 eV, or 25% of the changes' mean size. That met our own marks. On the molecules by which we chose the PAW files, r²SCAN's shifts differed on average from those of all-electron PySCF, whose whole core relaxes, by 0.04 eV for N (1%; 8 molecules; 0.02 eV in the final-state part alone), 0.05 eV for C (1%; 10 molecules; 0.03 eV in the final-state part alone) and 0.18 eV for Si (7%; 6 molecules; 0.11 eV in the final-state part alone). In tests on a few insulators and semiconductors, a line moved by 0.03 eV on average and 0.16 at most with the holes twice as far apart, at the same coverage (21 holes, in PBEsol); by 0.03 eV on average and 0.10 at most with a thicker slab (9 holes, in PBEsol); by 0.01 eV on average and 0.08 at most with a finer k-mesh (15 holes, in PBEsol); by 0.03 eV on average and 0.13 at most with a cutoff of 600 eV and exact projectors (9 holes, in r²SCAN). No shift of a surface species from a free molecule was checked against measurements, and such a one also has the error of the face's vacuum level. The lines are for this coverage, and include the field of the species in the other cells. In three PBEsol tests outside metals, a quarter of the coverage moved a line by 0.14 to 0.37 eV, or 14 to 27% of the species' change to the vacuum level. A line also depends on its structure: bonds 0.02 Å shorter moved one molecule's Hf 4f by 0.22 eV.", "substrate": {"about": "Its own lines are of a hole on one atom near the clean slab's middle, which is only 6 Å under its outermost atoms, moved by their initial-state shifts to the mean of that element's atoms there.", "binding_energy_eV": {"Si 2p3/2": {"r²SCAN": 105.54, "HSE06": 105.72, "PBEsol": 105.63}}, "standard_deviation_of_those_atoms'_levels_in_r²SCAN_eV": {"Si": 0.11}, "electronic_permittivity_in_the_slab's_middle_in_r²SCAN": 11.5, "change_of_the_vacuum_level_from_the_clean_face's_in_r²SCAN_eV": -0.77}, "lines": [{"line": "N 1s", "atom": "N1", "which_is": "N in C5H5N, bonded to 2 C, and to Si of the surface", "atoms_like_it_with_itself": 1, "bond_lengths_ang": {"C": [1.39, 1.47], "surface Si": [1.74]}, "height_over_the_clean_face's_outermost_heavy_atom_ang": -0.1, "binding_energy_eV": {"r²SCAN": 404.72, "HSE06": 404.78, "PBEsol": 404.82}, "shifts": [{"from": "free pyridine's N bonded to 2 C", "eV": {"r²SCAN": 0.14, "HSE06": 0.17, "PBEsol": 0.14}, "initial-state_part_in_r²SCAN_eV": 2.49, "final-state_part_in_r²SCAN_eV": -2.35}], "in_r²SCAN": {"bader_charge_without_and_with_the_hole_e": [-1.59, -1.36], "species'_gain_of_bader_electrons_with_the_hole": 0.37, "correction_for_the_hole's_images_already_included_eV": 2.67}}, {"line": "C 1s", "atom": "C2", "which_is": "C in C5H5N, bonded to H, N and C, and to Si of the surface", "atoms_like_it_with_itself": 1, "bond_lengths_ang": {"H": [1.1], "N": [1.47], "C": [1.49], "surface Si": [1.96]}, "height_over_the_clean_face's_outermost_heavy_atom_ang": -0.1, "binding_energy_eV": {"r²SCAN": 291.25, "HSE06": 291.36, "PBEsol": 291.28}, "shifts": [{"from": "free pyridine's C bonded to H, N and C", "eV": {"r²SCAN": -0.08, "HSE06": -0.04, "PBEsol": -0.12}, "initial-state_part_in_r²SCAN_eV": 2.06, "final-state_part_in_r²SCAN_eV": -2.14}], "in_r²SCAN": {"bader_charge_without_and_with_the_hole_e": [-0.23, -1.02], "species'_gain_of_bader_electrons_with_the_hole": 0.41, "correction_for_the_hole's_images_already_included_eV": 2.64}}, {"line": "C 1s", "atom": "C3", "which_is": "C in C5H5N, bonded to H, C and N", "atoms_like_it_with_itself": 1, "bond_lengths_ang": {"H": [1.08], "C": [1.35], "N": [1.39]}, "height_over_the_clean_face's_outermost_heavy_atom_ang": 0.7, "binding_energy_eV": {"r²SCAN": 290.94, "HSE06": 291.0, "PBEsol": 290.95}, "shifts": [{"from": "free pyridine's C bonded to H, N and C", "eV": {"r²SCAN": -0.4, "HSE06": -0.39, "PBEsol": -0.45}, "initial-state_part_in_r²SCAN_eV": 1.57, "final-state_part_in_r²SCAN_eV": -1.97}], "in_r²SCAN": {"bader_charge_without_and_with_the_hole_e": [0.28, -0.83], "species'_gain_of_bader_electrons_with_the_hole": 0.29, "correction_for_the_hole's_images_already_included_eV": 2.86}}, {"line": "C 1s", "atom": "C4", "which_is": "C in C5H5N, bonded to H and 2 C", "atoms_like_it_with_itself": 3, "bond_lengths_ang": {"H": [1.08], "C": [1.34, 1.44]}, "height_over_the_clean_face's_outermost_heavy_atom_ang": 2.1, "binding_energy_eV": {"r²SCAN": 290.14, "HSE06": 290.21, "PBEsol": 290.17}, "shifts": [{"from": "free pyridine's C bonded to H and 2 C (the one at 291.01 eV in r²SCAN, 1.39 and 1.39 Å from its heavy neighbours)", "eV": {"HSE06": -0.86, "PBEsol": -0.91}, "initial-state_part_in_r²SCAN_eV": 0.83, "final-state_part_in_r²SCAN_eV": -1.71}], "in_r²SCAN": {"bader_charge_without_and_with_the_hole_e": [-0.07, -1.22], "species'_gain_of_bader_electrons_with_the_hole": 0.3, "range_of_the_like_atoms'_initial-state_shifts_from_this_one_eV": [-0.19, 0.03], "correction_for_the_hole's_images_already_included_eV": 2.97}}, {"line": "Si 2p3/2", "atom": "Si5", "which_is": "surface Si bonded to F and 2 Si, and to C of the species", "atoms_like_it_with_itself": 1, "bond_lengths_ang": {"F": [1.61], "Si": [2.34, 2.37], "species C": [1.96]}, "height_over_the_clean_face's_outermost_heavy_atom_ang": -1.4, "binding_energy_eV": {"r²SCAN": 106.61, "HSE06": 106.77, "PBEsol": 106.59}, "shifts": [{"from": "the substrate's own line", "eV": {"r²SCAN": 1.07, "HSE06": 1.05, "PBEsol": 0.96}, "initial-state_part_in_r²SCAN_eV": 0.57, "final-state_part_in_r²SCAN_eV": 0.5}], "in_r²SCAN": {"bader_charge_without_and_with_the_hole_e": [1.44, 0.29], "correction_for_the_hole's_images_already_included_eV": 2.5}}, {"line": "Si 2p3/2", "atom": "Si6", "which_is": "surface Si bonded to F and 2 Si, and to N of the species", "atoms_like_it_with_itself": 1, "bond_lengths_ang": {"F": [1.61], "Si": [2.35, 2.36], "species N": [1.74]}, "height_over_the_clean_face's_outermost_heavy_atom_ang": -1.4, "binding_energy_eV": {"r²SCAN": 107.17, "HSE06": 107.31, "PBEsol": 107.08}, "shifts": [{"from": "the substrate's own line", "eV": {"r²SCAN": 1.63, "HSE06": 1.59, "PBEsol": 1.45}, "initial-state_part_in_r²SCAN_eV": 0.96, "final-state_part_in_r²SCAN_eV": 0.67}], "in_r²SCAN": {"bader_charge_without_and_with_the_hole_e": [1.56, 0.78], "correction_for_the_hole's_images_already_included_eV": 2.5}}], "agreement_of_the_functionals": {"shifts_whose_sign_they_agree_on": 5, "shifts_whose_sign_they_disagree_on": 0, "other_shifts_within_0.1_eV_of_zero_in_one_or_more": 1, "their_mean_span": "0.08 eV, or 12% of the shifts' mean size"}, "clean_face's_top_atoms'_binding_energies_in_r²SCAN_eV": ["Si bonded to F and 3 Si, 1.5 Å deep: 106.64", "Si bonded to 4 Si, 2.7 Å deep: 105.44"], "structure": {"about": "In Å, with z along the outward normal. The atoms with lines are numbered, and the rest of the species and the slab's nearest atoms follow.", "cell_ang": [[10.872, 0.0, 0.0], [0.0, 10.872, 0.0], [0.0, 0.0, 24.0]], "atoms": ["N1 0.00 0.00 0.00", "C2 -0.33 1.43 0.03", "C3 -0.76 -0.82 0.82", "C4 -1.37 1.04 2.21", "Si5 -1.68 2.05 -1.26", "Si6 0.92 -0.74 -1.27", "C -0.73 1.89 1.39", "C -1.50 -0.35 1.85", "H -1.72 1.37 3.18", "H -0.56 2.93 1.64", "H 0.57 1.97 -0.29", "H -0.64 -1.89 0.67", "H -2.06 -1.04 2.46", "F -2.71 3.01 -0.49", "F 1.93 -1.79 -0.58", "F -1.95 -3.53 0.06", "Si -0.40 3.39 -2.68", "Si -0.47 -2.08 -2.61", "Si 2.23 0.72 -2.57", "Si -3.05 0.60 -2.54", "Si 1.42 4.27 -1.45", "F 0.99 4.61 0.07", "Si 3.13 2.55 -1.40", "Si -2.31 -2.99 -1.42", "F 3.46 2.18 0.13", "F -4.40 -0.88 0.14"]}, "run_times": ["the ground state of a slab in VASP, in PBEsol and then r²SCAN, with its answer to a field (91 atoms): 859 s on 16 vCPUs (AMD EPYC).", "the ground state of a slab in VASP, in PBEsol and then r²SCAN and then HSE06 (91 atoms): 907 s on 16 vCPUs (AMD EPYC).", "a core hole of a slab in VASP, in PBEsol and then r²SCAN, 6 runs (91 atoms): 264 to 426 s each on 16 vCPUs (AMD EPYC, Intel Xeon).", "a core hole of a slab in VASP, in PBEsol and then r²SCAN and then HSE06, 6 runs (91 atoms): 320 to 519 s each on 16 vCPUs (AMD EPYC, Intel Xeon)."]}